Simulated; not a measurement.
{"formula": "YRu3B2", "space_group": "P6/mmm", "property": "surface energy and work function", "of": {"face": "(0 0 0 1)", "termination": "half a plane of YB2, with 3 Ru at 1.51 Å beneath it as cut"}, "method": {"name": "r²SCAN on a slab", "program": "dft", "known_error": "In our r²SCAN tests, work functions were 0.2 eV too low on average and up to 0.7 (37 faces of 16 crystals), and five elements' mean surface energies within 21% of measurement; compounds' are untested."}, "notes": ["The surface stress is rough: in our test on one face of a metal, it went from 0.8 to 1.9 N/m with the mesh and the thickness.", "The cut leaves half of one plane on each side, and a face that ends in a whole plane can have very different values.", "The slab is bare and stoichiometric. A learned potential (PET-OMat) chose its cut and starting positions, from which r²SCAN relaxed it. A reconstruction may have been missed, and no other thickness was tried."], "structure": {"cell": {"a": 5.476, "c": 3.019}, "sites": [["Y", "1a", 0, 0, 0], ["Ru", "3g", 0.5, 0, 0.5], ["B", "2c", "1/3", "2/3", 0]], "relaxed_in": "r²SCAN", "starting_structure": "a measured one from the Crystallography Open Database", "slab": {"atoms": 60, "thickness_A": 15.1, "surface_cell": {"a": 5.48, "b": 9.48, "gamma": 90.0}}}, "values": {"surface_energy_J_per_m2": 2.7, "work_function_eV": 3.54, "tensile_surface_stress_averaged_over_directions_N_per_m": 0.6, "outer_atoms_move_out_from_slab_middle_A": {"Y": 0.01, "B": -0.28}}, "ground_state": {"method": "r²SCAN", "program": "dft", "energy_above_hull_meV_per_atom": 9, "magnetic_order": "none"}, "notes_on_the_results": {"notes": ["The cut breaks 23.1 Ru–B (2.19 Å), 23.1 Y–Ru (3.13 Å), 11.6 Ru–Ru (3.02 Å), 7.7 Y–B (3.16 Å) and 3.9 Y–Y (3.02 Å) bonds per nm², for the two new faces together.", "Another cut of this face gives 2.68 J/m², as the mean of its two sides."]}, "run_times": {"this_property": ["The learned potential PET-OMat, first guess at the structure, which DFT may not use (6 atoms): 7 s on 4 vCPUs (Intel Xeon).", "The learned potential PET-OMat, screening and relaxations of candidate slabs, 3 runs (at most 112 atoms): from 36 s (1 face) to 3.4 min (11 faces) on 16 vCPUs, summing to 4.8 min.", "r²SCAN relaxation in a fixed cell, 5 runs (cell with vacuum): from 11 s (30 atoms, 49 k-points, 5 steps) to 98 s (60 atoms, 28 k-points, 6 steps) on 16 vCPUs, summing to 4.8 min.", "r²SCAN single point, 6 runs: from 20 s (30 atoms, 100 k-points, cell with vacuum) to 88 s (60 atoms, 60 k-points, cell with vacuum) on 16 vCPUs, summing to 3.9 min.", "r²SCAN single point, 3 runs (6 atoms): from 20 s (2,200 k-points) to 47 s (2,520 k-points) on 4 vCPUs (Intel Xeon), summing to 98 s.", "Together these used 3.7 vCPU-hours.", "These runs were for 5 cuts of its faces together."]}}